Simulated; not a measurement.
{"subject": "A step of wet etching: the Ge–Ge bond of GeH₂(OH)–GeH₃, attacked in water by HF, with 3 further water molecules", "context": "The cluster is a free molecule that stands for one site of germanium, with no lattice to hold it. The etchant is met in dilute HF. Clusters and etchants are crossed systematically, so this needn't be a workable etch, and one step's rate isn't a film's etch rate.", "cluster_smiles": "[OH][GeH2:1][GeH3:2]", "etchant_smiles": "[FH:3]", "numbered_atoms": "1 is the centre, 2 leaves it, and 3 or an atom like it attacks. Protons on N, O, S and halogens are free to move, so the names are of the starting forms.", "total_charge": 0, "method": {"search": "A learned potential (OrbMol-v2), with a correction for the solvent that we fitted to DFT, searched at random for the complexes, intermediates and saddles, with protons passing directly or by way of the other molecules. It kept only paths on which the named etchant breaks the named bond, though a water may bind the centre too, and which leave the cluster's other bonds whole. So an attack by another of the molecules, on another bond or on a capping group may be faster. Most of that search ran on a quicker network that we taught to copy the potential, which then refined the lowest. All structures are closed shells, so no path by way of radicals, or of the solid's own electrons and holes, was searched.", "structures_and_vibrations": "B3LYP-D4 in PySCF, in a C-PCM continuum of water with SMD's radii (but at least 2 Å for metals), then converged the lowest candidates, followed each saddle downhill to both its ends by relaxations in short steps, and gave the vibrations, by differences of its forces. Its basis is def2-SVP on H to F, and def2-TZVP on heavier atoms without the main groups' f functions, with diffuse functions on N, chalcogens and halogens. Every structure, vibration and energy here is from DFT or beyond. ", "energies": "Final energies are single points by PySCF, in the def2-TZVPD basis with density fitting, in SMD's continuum of water at 25 °C, with SMD18's radii for Br and I and at least 2 Å for each metal. Elements past Kr have def2's scalar-relativistic core potentials, and there is no other relativity, no spin–orbit coupling and no counterpoise correction. The second continuum is C-PCM, with 1.2 times the van der Waals radii (1.32 Å for H, and at least 2.4 Å for metals) and no surface tensions. The values in a vacuum are on the same structures. There most ions with two or more negative charges don't bind their last electrons, which only the basis holds in. CCSD(T) is a composite estimate of its basis limit in a vacuum, with ωB97M-V's solvation energy added: Hartree–Fock in quadruple zeta, MP2's correlation extrapolated from triple and quadruple zeta (both by PySCF), and Psi4's DLPNO-CCSD(T) less its local MP2 in triple zeta, with its normal cut-offs, but for a tight one on pairs and looser ones on triples. The bases are jun-cc-pV(n+d)Z for H, B to F and Al to Cl, cc-pwCVnZ for the d block, and aug-cc-pwCVnZ less its highest diffuse shell for the heavier p block, with core potentials from Cu on. The d block's outer cores and the heavier p block's d shells are correlated, and other cores are frozen. On 14 small reactions of ours, the local approximation was 0.014 eV (0.6% of their mean size) from canonical CCSD(T) on average, and at most 0.04 eV (3%), and bound every complex a little too weakly.", "charges_and_bond_orders": "Charges, Wiberg's bond orders (both in intrinsic atomic orbitals) and frontier levels are ωB97M-V's in SMD. Atoms are numbered by their lines in that point's own structure, and angles are in degrees.", "free_energies": "A free energy adds to each method's energy the zero-point and thermal terms of a rigid rotor and harmonic oscillator, with Grimme's free-rotor entropy for soft modes, at 1 mol/L. Each state is the lowest arrangement that was found for it, with no symmetry number or entropy of conformers, so values are for one bond. Changes of conformer and of hydrogen bonds, the moves of protons away from an intermediate's centre or within the reactants' and products' complexes, and a metal's uptake of water are all taken to be fast.", "barriers_and_rates": "The barrier is the largest rise in free energy along the path, from the separate reactants, their complex, or any intermediate that is reached before that rise's top. B3LYP-D4, with estimated thermal terms, judges which minima off the path are so reached. But where such a minimum seemed deep enough to raise the barrier, and its way in lay within about 30 kJ/mol of that top, ωB97M-V at 25 °C settles it for all methods. Every method's barrier is along the path that is lowest by ωB97M-V, which needn't be its own lowest. Rates are Eyring's, with no tunnelling or recrossing. The continuum is that of pure water at 25 °C at every temperature, which is a rough stand-in for a hot or concentrated bath, and its own entropy is counted in the energy. Bringing molecules together costs a gas's entropy here, so a barrier from the separate reactants probably grows too fast with temperature, by roughly 15 kJ/mol in 100 K, and these rates give no reliable activation energy."}, "known_errors": "These calculations missed their check against measurements, in every method. On 31 measured rates of molecules in water, ωB97M-V's barriers are 13 kJ/mol (17%) off on average, which is over a hundredfold in rate. It orders 49 of 53 clearly different pairs of molecules' rates rightly, but its differences are about as far off as the measured ones are large. Against 19 etch rates of Si, Ge and their compounds, each taken as one site's barrier, it's 27 kJ/mol (30%) off, and orders only 16 of 21 clear pairs rightly, so it doesn't predict selectivities. Its 22 activation energies are 30 kJ/mol (51%) too low on average. No molecule tested an oxidation, fluoride's attack on Si, or any bond of Si or Ge but Si–O, and nothing tested HfO₂, ZrO₂, a low-k film or any III–V compound but AlN. For bonds of Ge, ωB97M-V rightly makes SiGe slower than Si in TMAH, but with a barrier 40 kJ/mol (46%) too high. That of Ge in H₂O₂ is 57 (83%) too high, which wrongly makes it slower than Si there, though it really etches far faster. In our own tests, three new searches in place of the one, with an earlier and less thorough way of following them up, moved 102 barriers by 4 kJ/mol (6%) on average, 13 of them by over 10, and by at most 26. Converging and vibrating the structures again in a triple-zeta basis on every atom moved 21 smaller cases' barriers by 1.2 kJ/mol (1.4%) on average, and by at most 4. The forces leave out the grid's response. Adding it, on a finer grid, moved 34 structures' free energies by 0.3 kJ/mol on average (0.4% of a typical barrier), and by at most 3.", "separate_reactants": {"about": "The zero of every level is the cluster alone at 1 mol/L, and the etchant together with its waters at 1 mol/L, each in the continuum.", "cluster": {"centre": "Ge2", "centre's_charge": 0.71, "centre's_neighbours": [{"atoms": "Ge2–Ge3", "group": "GeH₃, which leaves", "length_ang": 2.438, "bond_order": 0.96, "charge": 0.25}, {"atoms": "Ge2–O1", "group": "OH", "length_ang": 1.837, "bond_order": 0.73, "charge": -0.9, "hydrogen_bonds_accepted": 0, "angle_from_the_leaving_atom": 110}, {"atoms": "Ge2–H5", "group": "H", "length_ang": 1.545, "bond_order": 0.93, "charge": -0.11, "angle_from_the_leaving_atom": 113}, {"atoms": "Ge2–H6", "group": "H", "length_ang": 1.539, "bond_order": 0.95, "charge": -0.1, "angle_from_the_leaving_atom": 114}], "highest_filled_eV": -9.608, "lowest_empty_eV": 1.107}, "etchant_with_its_waters": {"molecules": "HF + 3 H₂O", "highest_filled_eV": -11.694}}, "mechanism": "associative: the centre takes a new group, and the bond breaks afterwards", "lowest_path_found": [{"point": "the reactants' complex", "molecules": "Ge₂H₆O + HF + 3 H₂O", "free_energy_at_25_C_kJ_per_mol": {"ωB97M-V": 17.7, "PBE0-D3(BJ)": 13.1, "r²SCAN-D4": 13.9, "LC-ωPBE-D3(BJ)": 16.3, "ωB97M-V in C-PCM": 19.4}, "energy_without_thermal_terms_by_ωB97M-V_kJ_per_mol": -31.6, "centre": "Ge2", "centre's_charge": 0.69, "centre's_neighbours": [{"atoms": "Ge2–Ge3", "group": "GeH₃, which leaves", "length_ang": 2.437, "bond_order": 0.97, "charge": 0.26}, {"atoms": "Ge2–O1", "group": "OH", "length_ang": 1.861, "bond_order": 0.67, "charge": -0.79, "hydrogen_bonds_accepted": 1, "angle_from_the_leaving_atom": 108}, {"atoms": "Ge2–H9", "group": "H", "length_ang": 1.537, "bond_order": 0.95, "charge": -0.08, "angle_from_the_leaving_atom": 115}, {"atoms": "Ge2–H10", "group": "H", "length_ang": 1.54, "bond_order": 0.95, "charge": -0.09, "angle_from_the_leaving_atom": 115}], "imaginary_modes_counted_as_real_per_cm": ["13i"]}, {"point": "saddle 1", "what": "Between the two ends of its descents, Ge2–F4 forms, H14 moves from F4 to O6, H15 moves from O5 to O7, H18 moves from O6 to O5 and H20 moves from O7 to O1.", "unstable_mode_per_cm": "367i", "that_mode_mostly_changes": ["O7–H15", "O5–H15"], "free_energy_at_25_C_kJ_per_mol": {"ωB97M-V": 65.6, "PBE0-D3(BJ)": 63.4, "r²SCAN-D4": 53.7, "LC-ωPBE-D3(BJ)": 64.1, "ωB97M-V in C-PCM": 72.9}, "energy_without_thermal_terms_by_ωB97M-V_kJ_per_mol": 11.5, "centre": "Ge2", "centre's_charge": 0.7, "centre's_neighbours": [{"atoms": "Ge2–Ge3", "group": "GeH₃, which leaves", "length_ang": 2.434, "bond_order": 0.96, "charge": 0.24}, {"atoms": "Ge2–O1", "group": "OH", "length_ang": 1.973, "bond_order": 0.51, "charge": -0.88, "hydrogen_bonds_accepted": 1, "angle_from_the_leaving_atom": 98}, {"atoms": "Ge2–F4", "group": "F", "length_ang": 2.16, "bond_order": 0.26, "charge": -0.7, "hydrogen_bonds_accepted": 1, "angle_from_the_leaving_atom": 84}, {"atoms": "Ge2–H9", "group": "H", "length_ang": 1.539, "bond_order": 0.94, "charge": -0.1, "angle_from_the_leaving_atom": 117}, {"atoms": "Ge2–H10", "group": "H", "length_ang": 1.533, "bond_order": 0.93, "charge": -0.11, "angle_from_the_leaving_atom": 125}], "other_changing_bonds": [{"atoms": "O1–H20", "length_ang": 1.526, "bond_order": 0.2}, {"atoms": "O5–H15", "length_ang": 1.142, "bond_order": 0.49}, {"atoms": "O5–H18", "length_ang": 1.031, "bond_order": 0.64}, {"atoms": "O6–H18", "length_ang": 1.543, "bond_order": 0.19}, {"atoms": "O7–H15", "length_ang": 1.293, "bond_order": 0.35}, {"atoms": "O7–H20", "length_ang": 1.034, "bond_order": 0.64}]}, {"point": "intermediate 1", "what": "an adduct", "molecules": "Ge₂H₇OF + 3 H₂O", "free_energy_at_25_C_kJ_per_mol": {"ωB97M-V": 5.8, "PBE0-D3(BJ)": 14.2, "r²SCAN-D4": 10.7, "LC-ωPBE-D3(BJ)": 11.0, "ωB97M-V in C-PCM": 5.0}, "energy_without_thermal_terms_by_ωB97M-V_kJ_per_mol": -48.3, "centre": "Ge2", "centre's_charge": 0.71, "centre's_neighbours": [{"atoms": "Ge2–Ge3", "group": "GeH₃, which leaves", "length_ang": 2.433, "bond_order": 0.97, "charge": 0.27}, {"atoms": "Ge2–O1", "group": "OH₂", "length_ang": 2.431, "bond_order": 0.2, "charge": -0.75, "hydrogen_bonds_accepted": 0, "angle_from_the_leaving_atom": 86}, {"atoms": "Ge2–F4", "group": "F", "length_ang": 1.903, "bond_order": 0.46, "charge": -0.63, "hydrogen_bonds_accepted": 1, "angle_from_the_leaving_atom": 98}, {"atoms": "Ge2–H9", "group": "H", "length_ang": 1.534, "bond_order": 0.94, "charge": -0.09, "angle_from_the_leaving_atom": 119}, {"atoms": "Ge2–H10", "group": "H", "length_ang": 1.531, "bond_order": 0.94, "charge": -0.09, "angle_from_the_leaving_atom": 122}]}, {"point": "held point 1", "what": "No lower saddle was found for this part, in which Ge2–Ge3 breaks. In its place this is the structure relaxed with Ge2–Ge3 held apart, from which DFT falls to the bonded side when it's let go.", "force_left_on_that_bond_eV_per_ang": 0.05, "free_energy_at_25_C_kJ_per_mol": {"ωB97M-V": 139.7, "PBE0-D3(BJ)": 139.1, "r²SCAN-D4": 134.3, "LC-ωPBE-D3(BJ)": 155.3, "ωB97M-V in C-PCM": 152.7}, "energy_without_thermal_terms_by_ωB97M-V_kJ_per_mol": 97.1, "note": "By ωB97M-V, with the thermal terms, it lies under a neighbouring minimum, and so is no barrier from that side.", "centre": "Ge2", "centre's_charge": 1.26, "centre's_neighbours": [{"atoms": "Ge2–Ge3", "group": "GeH₃, which leaves", "length_ang": 3.998, "bond_order": 0.03, "charge": -0.38}, {"atoms": "Ge2–O1", "group": "OH₂", "length_ang": 1.845, "bond_order": 0.65, "charge": -0.71, "hydrogen_bonds_accepted": 0, "angle_from_the_leaving_atom": 80}, {"atoms": "Ge2–F4", "group": "F", "length_ang": 1.782, "bond_order": 0.62, "charge": -0.59, "hydrogen_bonds_accepted": 0, "angle_from_the_leaving_atom": 168}, {"atoms": "Ge2–H9", "group": "H", "length_ang": 1.518, "bond_order": 0.93, "charge": -0.06, "angle_from_the_leaving_atom": 85}, {"atoms": "Ge2–H10", "group": "H", "length_ang": 1.518, "bond_order": 0.93, "charge": -0.06, "angle_from_the_leaving_atom": 63}], "other_imaginary_modes_counted_as_real_per_cm": ["42i"]}, {"point": "intermediate 2", "what": "an intermediate with the bond broken and a new group on the centre", "molecules": "GeH₄OF⁺ + GeH₃⁻ + 3 H₂O", "free_energy_at_25_C_kJ_per_mol": {"ωB97M-V": 140.8, "PBE0-D3(BJ)": 139.5, "r²SCAN-D4": 132.9, "LC-ωPBE-D3(BJ)": 158.6, "ωB97M-V in C-PCM": 162.3}, "energy_without_thermal_terms_by_ωB97M-V_kJ_per_mol": 93.9, "centre": "Ge2", "centre's_charge": 1.27, "centre's_neighbours": [{"atoms": "Ge2–Ge3", "group": "GeH₃, which leaves", "length_ang": 5.537, "bond_order": 0, "charge": -0.37}, {"atoms": "Ge2–O1", "group": "OH₂", "length_ang": 1.835, "bond_order": 0.67, "charge": -0.71, "hydrogen_bonds_accepted": 0, "angle_from_the_leaving_atom": 39}, {"atoms": "Ge2–F4", "group": "F", "length_ang": 1.792, "bond_order": 0.6, "charge": -0.57, "hydrogen_bonds_accepted": 1, "angle_from_the_leaving_atom": 64}, {"atoms": "Ge2–H9", "group": "H", "length_ang": 1.518, "bond_order": 0.93, "charge": -0.06, "angle_from_the_leaving_atom": 122}, {"atoms": "Ge2–H10", "group": "H", "length_ang": 1.518, "bond_order": 0.94, "charge": -0.06, "angle_from_the_leaving_atom": 111}]}, {"point": "saddle 2", "what": "Between the two ends of its descents, H8 moves from O1 to O5 and H15 moves from O5 to Ge3.", "unstable_mode_per_cm": "479i", "that_mode_mostly_changes": ["O5–H8", "O1–H8"], "free_energy_at_25_C_kJ_per_mol": {"ωB97M-V": 134.8, "PBE0-D3(BJ)": 132.6, "r²SCAN-D4": 124.5, "LC-ωPBE-D3(BJ)": 150.3, "ωB97M-V in C-PCM": 152.8}, "energy_without_thermal_terms_by_ωB97M-V_kJ_per_mol": 94.6, "note": "By ωB97M-V, with the thermal terms, it lies under a neighbouring minimum, and so is no barrier from that side.", "centre": "Ge2", "centre's_charge": 1.27, "centre's_neighbours": [{"atoms": "Ge2–Ge3", "group": "GeH₃, which leaves", "length_ang": 5.504, "bond_order": 0, "charge": -0.36}, {"atoms": "Ge2–O1", "group": "OH₂", "length_ang": 1.823, "bond_order": 0.7, "charge": -0.74, "hydrogen_bonds_accepted": 0, "angle_from_the_leaving_atom": 41}, {"atoms": "Ge2–F4", "group": "F", "length_ang": 1.795, "bond_order": 0.6, "charge": -0.57, "hydrogen_bonds_accepted": 1, "angle_from_the_leaving_atom": 62}, {"atoms": "Ge2–H9", "group": "H", "length_ang": 1.52, "bond_order": 0.93, "charge": -0.07, "angle_from_the_leaving_atom": 125}, {"atoms": "Ge2–H10", "group": "H", "length_ang": 1.519, "bond_order": 0.94, "charge": -0.06, "angle_from_the_leaving_atom": 110}], "other_changing_bonds": [{"atoms": "O1–H8", "length_ang": 1.159, "bond_order": 0.47}, {"atoms": "O5–H8", "length_ang": 1.263, "bond_order": 0.37}, {"atoms": "O5–H15", "length_ang": 1.026, "bond_order": 0.67}]}, {"point": "the products' complex", "molecules": "GeH₃OF + GeH₄ + 3 H₂O", "free_energy_at_25_C_kJ_per_mol": {"ωB97M-V": 0.7, "PBE0-D3(BJ)": 14.8, "r²SCAN-D4": 5.9, "LC-ωPBE-D3(BJ)": 4.4, "ωB97M-V in C-PCM": 5.1}, "energy_without_thermal_terms_by_ωB97M-V_kJ_per_mol": -41.6, "centre": "Ge2", "centre's_charge": 1.25, "centre's_neighbours": [{"atoms": "Ge2–Ge3", "group": "GeH₄, which leaves", "length_ang": 4.09, "bond_order": 0, "charge": 0.39}, {"atoms": "Ge2–O1", "group": "OH", "length_ang": 1.785, "bond_order": 0.8, "charge": -0.86, "hydrogen_bonds_accepted": 1}, {"atoms": "Ge2–F4", "group": "F", "length_ang": 1.8, "bond_order": 0.59, "charge": -0.61, "hydrogen_bonds_accepted": 0}, {"atoms": "Ge2–H9", "group": "H", "length_ang": 1.526, "bond_order": 0.91, "charge": -0.1}, {"atoms": "Ge2–H10", "group": "H", "length_ang": 1.524, "bond_order": 0.92, "charge": -0.09}]}], "barrier": {"at_25_C_kJ_per_mol": {"ωB97M-V": 140.8, "PBE0-D3(BJ)": 139.5, "r²SCAN-D4": 134.3, "LC-ωPBE-D3(BJ)": 158.6, "ωB97M-V in C-PCM": 162.3}, "range_over_the_methods_kJ_per_mol": 28.0, "that_range_as_percent_of_ωB97M-V's_barrier": 20, "by_ωB97M-V_it_runs": "from the separate reactants to intermediate 2", "its_parts_by_ωB97M-V_kJ_per_mol": {"energy_in_a_vacuum": 139.6, "the_continuum": -45.7, "zero_point_energy": -0.4, "thermal_enthalpy": 0.8, "minus_T_times_entropy": 46.6}, "the_same_rise_by_the_structures'_B3LYP-D4_kJ_per_mol": 149.2}, "rates": [{"celsius": 25, "barrier_by_ωB97M-V_kJ_per_mol": 140.8, "log10_of_the_rate_per_second_with_1_mol_per_L_of_etchant": {"ωB97M-V": -11.9, "PBE0-D3(BJ)": -11.7, "r²SCAN-D4": -10.7, "LC-ωPBE-D3(BJ)": -15.0, "ωB97M-V in C-PCM": -15.6}, "log10_of_the_dilute_rate_constant_from_the_separate_reactants_by_ωB97M-V_L_per_mol_s": -11.9}, {"celsius": 80, "barrier_by_ωB97M-V_kJ_per_mol": 150.0, "log10_of_the_rate_per_second_with_1_mol_per_L_of_etchant": {"ωB97M-V": -9.3, "PBE0-D3(BJ)": -9.1, "r²SCAN-D4": -8.4, "LC-ωPBE-D3(BJ)": -12.0, "ωB97M-V in C-PCM": -12.5}}], "another_path": {"mechanism": "direct: no adduct of the new group was found to lie on the path", "points": ["the reactants' complex", {"point": "saddle 3", "what": "Between the two ends of its descents, Ge2–F4 forms, Ge2–Ge3 breaks, H15 moves from F4 to O5 and H16 moves from O5 to O6.", "unstable_mode_per_cm": "57i", "that_mode_mostly_changes": ["Ge2–Ge3"], "free_energy_at_25_C_kJ_per_mol": {"ωB97M-V": 140.9, "PBE0-D3(BJ)": 141.0, "r²SCAN-D4": 135.1, "LC-ωPBE-D3(BJ)": 159.1, "ωB97M-V in C-PCM": 152.9}, "energy_without_thermal_terms_by_ωB97M-V_kJ_per_mol": 90.4, "centre": "Ge2", "centre's_charge": 1.23, "centre's_neighbours": [{"atoms": "Ge2–Ge3", "group": "GeH₃, which leaves", "length_ang": 3.692, "bond_order": 0.07, "charge": -0.38}, {"atoms": "Ge2–O1", "group": "OH", "length_ang": 1.816, "bond_order": 0.71, "charge": -0.83, "hydrogen_bonds_accepted": 1, "angle_from_the_leaving_atom": 64}, {"atoms": "Ge2–F4", "group": "F", "length_ang": 1.804, "bond_order": 0.59, "charge": -0.58, "hydrogen_bonds_accepted": 1, "angle_from_the_leaving_atom": 156}, {"atoms": "Ge2–H9", "group": "H", "length_ang": 1.524, "bond_order": 0.92, "charge": -0.08, "angle_from_the_leaving_atom": 96}, {"atoms": "Ge2–H10", "group": "H", "length_ang": 1.525, "bond_order": 0.91, "charge": -0.09, "angle_from_the_leaving_atom": 72}], "other_changing_bonds": [{"atoms": "O5–H16", "length_ang": 1.556, "bond_order": 0.18}, {"atoms": "O6–H16", "length_ang": 1.025, "bond_order": 0.65}]}, {"point": "intermediate 3", "what": "an intermediate with the bond broken and a new group on the centre", "molecules": "GeH₃OF + GeH₃⁻ + H₃O⁺ + 2 H₂O", "free_energy_at_25_C_kJ_per_mol": {"ωB97M-V": 128.4, "PBE0-D3(BJ)": 126.9, "r²SCAN-D4": 120.3, "LC-ωPBE-D3(BJ)": 145.6, "ωB97M-V in C-PCM": 139.9}, "energy_without_thermal_terms_by_ωB97M-V_kJ_per_mol": 80.9, "centre": "Ge2", "centre's_charge": 1.24, "centre's_neighbours": [{"atoms": "Ge2–Ge3", "group": "GeH₃, which leaves", "length_ang": 4.346, "bond_order": 0, "charge": -0.35}, {"atoms": "Ge2–O1", "group": "OH", "length_ang": 1.793, "bond_order": 0.78, "charge": -0.82, "hydrogen_bonds_accepted": 1, "angle_from_the_leaving_atom": 43}, {"atoms": "Ge2–F4", "group": "F", "length_ang": 1.811, "bond_order": 0.57, "charge": -0.58, "hydrogen_bonds_accepted": 1, "angle_from_the_leaving_atom": 92}, {"atoms": "Ge2–H9", "group": "H", "length_ang": 1.522, "bond_order": 0.93, "charge": -0.08, "angle_from_the_leaving_atom": 151}, {"atoms": "Ge2–H10", "group": "H", "length_ang": 1.524, "bond_order": 0.92, "charge": -0.08, "angle_from_the_leaving_atom": 75}], "imaginary_modes_counted_as_real_per_cm": ["9i"]}, {"point": "saddle 4", "what": "Between the two ends of its descents, H16 moves from O5 to Ge3.", "unstable_mode_per_cm": "766i", "that_mode_mostly_changes": ["O5–H16", "Ge3–H16"], "free_energy_at_25_C_kJ_per_mol": {"ωB97M-V": 125.3, "PBE0-D3(BJ)": 123.0, "r²SCAN-D4": 114.0, "LC-ωPBE-D3(BJ)": 137.6, "ωB97M-V in C-PCM": 130.9}, "energy_without_thermal_terms_by_ωB97M-V_kJ_per_mol": 83.3, "note": "By ωB97M-V, with the thermal terms, it lies under a neighbouring minimum, and so is no barrier from that side.", "centre": "Ge2", "centre's_charge": 1.26, "centre's_neighbours": [{"atoms": "Ge2–Ge3", "group": "GeH₃, which leaves", "length_ang": 4.726, "bond_order": 0, "charge": -0.18}, {"atoms": "Ge2–O1", "group": "OH", "length_ang": 1.791, "bond_order": 0.79, "charge": -0.82, "hydrogen_bonds_accepted": 1, "angle_from_the_leaving_atom": 44}, {"atoms": "Ge2–F4", "group": "F", "length_ang": 1.808, "bond_order": 0.57, "charge": -0.58, "hydrogen_bonds_accepted": 1, "angle_from_the_leaving_atom": 78}, {"atoms": "Ge2–H9", "group": "H", "length_ang": 1.521, "bond_order": 0.93, "charge": -0.08, "angle_from_the_leaving_atom": 149}, {"atoms": "Ge2–H10", "group": "H", "length_ang": 1.524, "bond_order": 0.92, "charge": -0.09, "angle_from_the_leaving_atom": 84}], "other_changing_bonds": [{"atoms": "Ge3–H16", "length_ang": 1.939, "bond_order": 0.45}, {"atoms": "O5–H16", "length_ang": 1.168, "bond_order": 0.46}]}, "the products' complex"], "barrier_at_25_C_kJ_per_mol": {"ωB97M-V": 140.9, "PBE0-D3(BJ)": 141.0, "r²SCAN-D4": 135.1, "LC-ωPBE-D3(BJ)": 159.1, "ωB97M-V in C-PCM": 152.9}}, "net_reaction": {"about": "That bond's reaction with the neutral reagent, between separate molecules in the continuum with no explicit water, each at 1 mol/L but for water, which is pure. Against eight measured equilibria, ωB97M-V's net reactions are 28 kJ/mol (109%) too favourable for the four in which HF replaces a borate's OH, and 6 (47%) off on average for the rest. Against the NBS tables (Wagman et al., J. Phys. Chem. Ref. Data 11, Suppl. 2, 1982), ωB97M-V in SMD hydrates a lone HF 14 kJ/mol (43%) too weakly, and a water 4 kJ/mol (16%) too strongly, which by itself makes the side with HF too high.", "smiles": "F + [OH][GeH2][GeH3] >> [GeH4] + [OH][GeH2][F]", "free_energy_at_25_C_kJ_per_mol": {"ωB97M-V": -50.5, "PBE0-D3(BJ)": -36.7, "r²SCAN-D4": -49.8, "LC-ωPBE-D3(BJ)": -46.8, "CCSD(T)": -41.9, "ωB97M-V in C-PCM": -48.2}, "energy_without_thermal_terms_by_ωB97M-V_kJ_per_mol": -43.4}, "other_saddles_or_held_points": {"about": "These are the structures' own B3LYP-D4 energies, with no thermal terms, above the reactants' complex. None is on the paths above.", "list": [{"between": ["intermediate 3", "intermediate 1"], "is_a_saddle": true, "energy_kJ_per_mol": 139.6, "changing_bonds_ang": ["O–H 1.39", "Ge–Ge 3.23", "O–H 1.08"]}, {"between": ["intermediate 3", "an adduct"], "is_a_saddle": true, "energy_kJ_per_mol": 140.2, "changing_bonds_ang": ["Ge–Ge 3.75"]}]}, "starts_in_the_search": 8919, "series": ["Ge–GeH₃, with H or OH on the centre, in which what changes is the number of OH groups on the centre", "MH₂(OH)–M′H₃, in which what changes is the elements M and M′", "GeH₂(OH)–GeH₃ with each etchant"], "structures_ang": {"the separate cluster": ["O 1.021 1.671 0.957", "Ge -0.526 0.808 0.470", "Ge 0.019 -1.160 -0.861", "H 1.632 1.067 1.407", "H -1.287 0.465 1.771", "H -1.271 1.908 -0.305", "H 0.928 -2.103 -0.048", "H -1.270 -1.915 -1.242", "H 0.755 -0.741 -2.148"], "the reactants' complex": ["O -0.996 -0.340 1.568", "Ge -0.484 1.414 1.919", "Ge 0.990 2.159 0.128", "F 0.697 -1.997 1.538", "O 1.898 -1.483 -0.845", "O -2.267 -0.474 -0.762", "O -0.224 -0.938 -2.489", "H -0.066 -1.249 1.562", "H 0.181 1.278 3.298", "H -1.814 2.184 2.014", "H 1.236 3.673 0.267", "H 2.339 1.421 0.214", "H 0.335 1.870 -1.234", "H 1.513 -1.685 0.037", "H 2.392 -0.659 -0.712", "H 0.558 -1.149 -1.918", "H -2.891 -1.214 -0.804", "H -1.501 -0.411 0.704", "H -0.338 -1.715 -3.057", "H -1.561 -0.685 -1.429"], "saddle 1": ["O -0.307 1.910 -1.508", "Ge 1.092 1.157 -0.338", "Ge -0.179 1.169 1.738", "F 2.528 0.035 0.822", "O -1.149 -1.860 -0.076", "O 1.299 -2.218 0.619", "O -1.852 -0.124 -1.628", "H -0.745 2.678 -1.113", "H 2.152 2.259 -0.517", "H 1.206 -0.043 -1.285", "H -1.598 1.746 1.528", "H -0.325 -0.243 2.340", "H 0.540 2.050 2.784", "H 1.830 -1.369 0.712", "H -1.421 -1.027 -0.808", "H -1.609 -1.685 0.763", "H 1.773 -2.752 -0.037", "H -0.147 -1.944 0.152", "H -1.818 -0.469 -2.535", "H -1.270 0.731 -1.613"], "intermediate 1": ["O -0.424 2.542 -0.479", "Ge 1.388 1.027 0.099", "Ge -0.023 0.343 1.959", "F 2.803 -0.217 0.364", "O -0.863 -1.766 -1.410", "O 1.396 -2.532 0.022", "O -2.157 0.663 -1.350", "H -0.815 3.005 0.278", "H 2.220 2.309 0.237", "H 1.085 0.593 -1.338", "H -0.442 1.590 2.763", "H -1.285 -0.370 1.447", "H 0.762 -0.613 2.878", "H 1.997 -1.771 0.179", "H -1.671 -0.200 -1.353", "H -0.069 -1.998 -0.870", "H 1.138 -2.827 0.908", "H -1.485 -2.494 -1.263", "H -2.431 0.801 -2.269", "H -1.127 1.915 -0.802"], "held point 1": ["O 0.567 -0.542 -1.517", "Ge -0.527 0.888 -1.917", "Ge -1.615 0.237 1.875", "F -0.310 0.941 -3.685", "O 1.463 1.653 1.517", "O -0.553 -2.508 -0.379", "O 2.604 0.008 -0.229", "H 1.475 -0.314 -0.983", "H 0.131 2.141 -1.366", "H -1.958 0.448 -1.664", "H -1.778 -1.353 1.657", "H -3.038 0.574 1.229", "H -2.163 0.177 3.377", "H 0.100 -1.360 -1.078", "H 1.825 1.629 2.417", "H 0.544 1.274 1.604", "H -1.235 -2.927 -0.930", "H -1.040 -2.118 0.383", "H 3.245 0.498 -0.768", "H 2.263 0.654 0.458"], "intermediate 2": ["O 1.134 -0.376 -1.343", "Ge 0.151 -1.507 -2.402", "Ge -0.417 2.033 1.818", "F -1.438 -1.506 -1.573", "O 0.559 2.067 -1.360", "O 1.333 -1.063 1.032", "O -1.300 -1.625 1.281", "H 0.886 0.648 -1.386", "H 0.729 -2.898 -2.214", "H -0.057 -0.803 -3.731", "H -1.581 0.985 2.185", "H 0.723 1.203 2.594", "H -0.728 2.994 3.055", "H 1.260 -0.663 -0.310", "H -0.190 2.254 -1.951", "H 0.200 2.211 -0.431", "H 0.399 -1.368 1.201", "H 1.410 -0.254 1.575", "H -1.552 -0.745 1.626", "H -1.521 -1.588 0.332"], "saddle 2": ["O 1.082 -1.138 -0.910", "Ge -0.023 -2.513 -1.375", "Ge -0.406 2.656 0.477", "F -1.621 -1.939 -0.793", "O 0.844 0.994 -2.032", "O 1.151 -0.653 1.595", "O -1.565 -0.634 1.752", "H 0.989 -0.125 -1.465", "H 0.326 -3.713 -0.512", "H -0.101 -2.524 -2.892", "H -0.828 4.171 0.748", "H -1.751 2.035 1.096", "H 0.442 2.490 1.821", "H 1.165 -0.951 0.105", "H 0.450 1.614 -1.316", "H 1.714 1.367 -2.257", "H 0.171 -0.638 1.763", "H 1.434 0.268 1.723", "H -1.739 0.311 1.570", "H -1.734 -1.079 0.900"], "the products' complex": ["O 0.087 1.260 1.294", "Ge -0.491 2.594 0.259", "Ge -0.893 -0.668 -2.175", "F 0.197 4.064 1.037", "O 1.092 -2.413 0.781", "O 2.355 0.008 0.544", "O -1.225 -1.141 1.548", "H 0.959 0.878 0.998", "H 0.142 2.569 -1.130", "H -1.998 2.720 0.447", "H 0.572 -0.340 -1.849", "H -1.184 -2.140 -1.836", "H -1.155 -0.426 -3.673", "H -1.821 0.239 -1.348", "H 0.220 -2.050 1.078", "H 1.405 -2.958 1.519", "H 2.513 0.154 -0.402", "H 1.983 -0.909 0.600", "H -0.857 -0.229 1.451", "H -1.901 -1.212 0.857"], "saddle 3": ["O 0.497 0.211 -1.583", "Ge 1.910 0.605 -0.512", "Ge 0.786 -2.911 -0.450", "F 1.724 2.400 -0.521", "O -0.746 3.124 0.597", "O -1.681 0.954 -0.421", "O -1.933 -0.905 1.338", "H 0.442 -0.786 -1.549", "H 3.238 0.336 -1.211", "H 1.677 0.213 0.943", "H -0.248 -2.948 0.785", "H 0.334 -4.330 -1.025", "H 2.001 -3.483 0.414", "H -1.129 3.936 0.229", "H 0.164 3.080 0.240", "H -1.396 1.835 0.017", "H -1.800 0.247 0.314", "H -0.858 0.654 -0.954", "H -1.288 -1.612 1.116", "H -1.693 -0.619 2.234"], "intermediate 3": ["O 0.779 0.038 -1.431", "Ge 2.260 1.012 -1.163", "Ge 0.659 -2.775 0.245", "F 1.969 1.805 0.439", "O -0.580 2.661 1.076", "O -1.481 0.987 -0.651", "O -2.607 -1.002 0.528", "H 0.814 -0.863 -0.956", "H 2.262 2.160 -2.162", "H 3.480 0.131 -0.928", "H -0.776 -2.941 0.956", "H 0.697 -4.279 -0.288", "H 1.479 -3.068 1.582", "H -0.719 3.594 0.848", "H 0.377 2.499 0.942", "H -1.205 1.687 0.045", "H -1.944 0.214 -0.158", "H -0.598 0.615 -1.017", "H -1.921 -1.689 0.679", "H -2.944 -0.785 1.413"], "saddle 4": ["O -0.269 1.197 1.437", "Ge 0.938 0.454 2.532", "Ge -2.279 -1.133 -0.546", "F 1.955 -0.570 1.443", "O 0.089 0.009 -2.196", "O 0.420 2.307 -0.966", "O 2.141 -1.324 -1.212", "H -1.010 0.593 1.222", "H 1.869 1.564 2.996", "H 0.298 -0.545 3.489", "H -2.348 -0.508 0.918", "H -3.799 -0.934 -0.925", "H -2.332 -2.653 -0.120", "H -0.233 2.987 -1.194", "H 2.095 -1.120 -0.256", "H -0.826 -0.442 -1.628", "H 0.208 0.932 -1.796", "H 0.880 -0.527 -1.868", "H 0.173 2.000 -0.059", "H 2.030 -2.286 -1.272"]}, "run_times": ["search by a learned potential (OrbMol-v2) plus a model of solvation, 2 runs (11 to 20 atoms): 238 to 1,053 s each on 16 vCPUs (AMD EPYC, Intel Xeon).", "convergence of saddles, with the descents to their ends, by B3LYP-D4 in C-PCM water, in PySCF, 8 runs (20 atoms): 186 to 537 s each on 8 vCPUs (AMD EPYC, Intel Xeon).", "relaxation of the lowest candidates by B3LYP-D4 in C-PCM water, in PySCF, 7 runs (20 atoms): 28 to 309 s each on 8 vCPUs (AMD EPYC, Intel Xeon).", "vibrations by B3LYP-D4 in C-PCM water, in PySCF, 10 runs (20 atoms): 274 to 448 s each on 16 vCPUs (AMD EPYC, Intel Xeon).", "search by a learned potential (OrbMol-v2) plus a model of solvation, 4 runs (2 to 9 atoms): 11 to 26 s each on 4 vCPUs (AMD EPYC).", "relaxation of the lowest candidates by B3LYP-D4 in C-PCM water, in PySCF, 5 runs (2 to 11 atoms): 12 to 117 s each on 4 vCPUs (AMD EPYC).", "vibrations by B3LYP-D4 in C-PCM water, in PySCF, 5 runs (2 to 11 atoms): 7 to 113 s each on 4 vCPUs (AMD EPYC).", "def2-TZVPD single points in PySCF, in four functionals in SMD water, and in ωB97M-V also in C-PCM and a vacuum, 15 runs (2 to 20 atoms): 11 to 517 s each on 4 vCPUs (AMD EPYC, Intel Xeon)."]}